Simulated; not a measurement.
{"formula": "Cu4Au5Ga2", "space_group": "C2/m", "property": "orbital make-up of the electronic states", "method": {"name": "r²SCAN, with Löwdin's projections of the states", "program": "our DFT code", "known_error": "In our tests on 61 crystals, our DFT code and VASP agreed within 0.05 eV on a centre and 1 point on a share nine times in ten, but another choice of orbitals often changes a share by 10 to 60% of itself, and typically moves a centre by 0.1 eV, or by 0.3 for an early metal's d and 0.7 for a metal's p."}, "notes": ["Our DFT code projects the states on free atoms' orbitals, made orthogonal by Löwdin's method, and our own script averages over energy, so counts and shares are approximate.", "A shell's centre is the mean energy of the middle 80% of its filled states, over all its element's atoms, and its marks are the means around their 10% and 90% points. Its count includes its share of the bonds, so a formally empty shell has one too.", "Energies are from the Fermi level, and states are counted down to −12 eV, or −17 for Ga 4s and Ga 4p. A shell may have gaps between its marks, so its centre is a mean and needn't be a level. Weight in a distant band can pull a mark far out, and the centre too.", "Densities of states are of both spins, and are converged to about 5%, except beside narrow peaks and in dips. Those at the Fermi level are averaged over about 0.1 eV, so beside a steep edge they take in its tail.", "These states are calculated without spin–orbit coupling, which would split Au 5d."], "caution": "Some of these results are doubtful; see the notes after them.", "values": {"filled_shells": {"Cu 3d": {"electrons_per_atom": 9.8, "centre_eV": -2.81, "lower_mark_eV": -4.5, "upper_mark_eV": -2.0}, "Au 5d": {"electrons_per_atom": 9.7, "centre_eV": -5.07, "lower_mark_eV": -6.7, "upper_mark_eV": -2.7}, "Ga 4s": {"electrons_per_atom": 1.4, "centre_eV": -6.87, "lower_mark_eV": -10.0, "upper_mark_eV": -1.1}, "Ga 4p": {"electrons_per_atom": 2.5, "centre_eV": -4.33, "lower_mark_eV": -8.0, "upper_mark_eV": -0.7}}, "states_at_the_fermi_level_per_eV_per_atom": 0.27, "mean_states_per_eV_per_atom_in_ranges_from_the_fermi_level": {"−1.5 to 0 eV": 0.32, "−0.3 to 0 eV": 0.27, "0 to 0.3 eV": 0.27, "0 to 1.5 eV": 0.26}, "shares_at_the_fermi_level_percent": {"Ga 4p": 24, "Au 5d": 15, "Cu 3d": 13, "Ga 4s": 9, "the rest": 40}, "states_at_the_fermi_level_per_eV_per_atom_of_its_element": {"Cu 3d": 0.097, "Au 5d": 0.088, "Ga 4s": 0.13, "Ga 4p": 0.37}}, "structure": {"cell": {"a": 8.869, "b": 3.812, "c": 10.018, "beta": 102.89}, "sites": [["Cu", "4i", 0.163, 0, 0.2653], ["Cu", "4i", 0.4471, 0, 0.1847], ["Au", "2a", 0, 0, 0], ["Au", "4i", 0.2716, 0, 0.8943], ["Au", "4i", 0.3681, 0, 0.5587], ["Ga", "4i", 0.0986, 0, 0.6451]], "relaxed_in": "r²SCAN", "starting_structure": "a calculated one from the Alexandria database"}, "ground_state": {"method": "r²SCAN", "program": "our DFT code", "energy_above_hull_meV_per_atom": 41, "magnetic_order": "none"}, "notes_on_the_results": {"notes": ["Within 1.5 eV of the Fermi level the density of states, per eV and atom and averaged over about 0.1 eV, is highest (0.44) at the lower end of that range. Within 1.5 eV of the Fermi level it is lowest (0.22) at +1.30 eV.", "The rest of the states lies in shells that aren't named, such as most elements' outer s, or in no orbital, as between the atoms. At the Fermi level it is so large that the named shells are a poor description. Most metals' empty p shells aren't projected on, so their neighbours' counts and shares take in part of that weight."]}, "run_times": {"this_property": ["Our DFT code, r²SCAN single point with density of states (11 atoms, 400 k-points, 2,527-point k-mesh for the density of states): 93 s on 16 vCPUs (AMD EPYC)."]}}